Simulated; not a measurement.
{"formula": "BaNiN3", "space_group": "C2/m", "property": "infrared spectrum", "method": {"name": "r²SCAN, from the harmonic vibrations at Γ and the Born charges", "program": "dft", "known_error": "In our tests of r²SCAN on 200 measured infrared and Raman lines of 41 crystals, half of the frequencies were within 1.6% and nine in ten within 7%, soft ones worst, but no intensity was compared with a measurement."}, "notes": ["By symmetry, the optical modes are 10Ag + 5Bg, seen in Raman spectra alone; and 4Au + 8Bu, seen in infrared spectra alone.", "Only a few kinds of bond are examined in naming a mode's motion, so it may also stretch others.", "The lines are at their harmonic, transverse frequencies. Stability away from Γ wasn't calculated. Intensities are areas, averaged over directions and for a mole of the formula as it's written. A relative one has the largest as 100, and is null where symmetry forbids the line. Brackets give the direction of the field that is absorbed. Only the main shares of the kinetic energy are given."], "values": {"infrared_active_lines": 12, "strongest_line_cm-1": 1906, "its_intensity_km_per_mol": 5886, "total_intensity_km_per_mol": 7111, "highest_polar_longitudinal_frequency_cm-1": 1985, "lines": [{"frequency_cm-1": 83, "symmetry": "Ag", "relative_intensity": null, "raman_active": true, "kinetic_energy": "Ba 97%"}, {"frequency_cm-1": 84, "symmetry": "Bg", "relative_intensity": null, "raman_active": true, "kinetic_energy": "Ba 69%, N 22%"}, {"frequency_cm-1": 86, "symmetry": "Bg", "relative_intensity": null, "raman_active": true, "kinetic_energy": "Ni 47%, N 29%, Ba 24%"}, {"frequency_cm-1": 99, "symmetry": "Au (∥ b)", "relative_intensity": 0, "raman_active": false, "kinetic_energy": "N 78%, Ba 21%", "motion": "shifts N₂ groups"}, {"frequency_cm-1": 104, "symmetry": "Bu (⊥ b)", "relative_intensity": 0, "raman_active": false, "kinetic_energy": "N 87%", "motion": "shifts N₂ groups"}, {"frequency_cm-1": 123, "symmetry": "Ag", "relative_intensity": null, "raman_active": true, "kinetic_energy": "Ba 97%"}, {"frequency_cm-1": 126, "symmetry": "Bu (⊥ b)", "relative_intensity": 1, "raman_active": false, "kinetic_energy": "Ba 42%, Ni 38%, N 20%"}, {"frequency_cm-1": 128, "symmetry": "Au (∥ b)", "relative_intensity": 0, "raman_active": false, "kinetic_energy": "Ni 59%, N 21%, Ba 20%"}, {"frequency_cm-1": 148, "symmetry": "Bg", "relative_intensity": null, "raman_active": true, "kinetic_energy": "N 67%, Ni 29%"}, {"frequency_cm-1": 148, "symmetry": "Ag", "relative_intensity": null, "raman_active": true, "kinetic_energy": "N 81%, Ni 17%", "motion": "shifts N₂ groups"}, {"frequency_cm-1": 160, "symmetry": "Bu (⊥ b)", "relative_intensity": 2, "raman_active": false, "kinetic_energy": "Ni 52%, Ba 29%, N 18%"}, {"frequency_cm-1": 168, "symmetry": "Ag", "relative_intensity": null, "raman_active": true, "kinetic_energy": "Ni 65%, N 30%"}, {"frequency_cm-1": 244, "symmetry": "Bg", "relative_intensity": null, "raman_active": true, "kinetic_energy": "N 96%"}, {"frequency_cm-1": 297, "symmetry": "Ag", "relative_intensity": null, "raman_active": true, "kinetic_energy": "N 56%, Ni 44%"}, {"frequency_cm-1": 334, "symmetry": "Au (∥ b)", "relative_intensity": 3, "raman_active": false, "kinetic_energy": "N 94%"}, {"frequency_cm-1": 345, "symmetry": "Ag", "relative_intensity": null, "raman_active": true, "kinetic_energy": "N 86%", "motion": "turns N₂ groups"}, {"frequency_cm-1": 446, "symmetry": "Au (∥ b)", "relative_intensity": 0, "raman_active": false, "kinetic_energy": "N 90%", "motion": "turns N₂ groups"}, {"frequency_cm-1": 449, "symmetry": "Bg", "relative_intensity": null, "raman_active": true, "kinetic_energy": "N 86%", "motion": "turns N₂ groups"}, {"frequency_cm-1": 479, "symmetry": "Bu (⊥ b)", "relative_intensity": 4, "raman_active": false, "kinetic_energy": "N 99%", "motion": "stretches Ni–N"}, {"frequency_cm-1": 494, "symmetry": "Bu (⊥ b)", "relative_intensity": 2, "raman_active": false, "kinetic_energy": "N 98%"}, {"frequency_cm-1": 500, "symmetry": "Ag", "relative_intensity": null, "raman_active": true, "kinetic_energy": "N 92%", "motion": "stretches Ni–N"}, {"frequency_cm-1": 609, "symmetry": "Ag", "relative_intensity": null, "raman_active": true, "kinetic_energy": "N 66%, Ni 34%", "motion": "stretches Ni–N"}, {"frequency_cm-1": 611, "symmetry": "Bu (⊥ b)", "relative_intensity": 2, "raman_active": false, "kinetic_energy": "N 69%, Ni 31%", "motion": "stretches Ni–N"}, {"frequency_cm-1": 621, "symmetry": "Bu (⊥ b)", "relative_intensity": 3, "raman_active": false, "kinetic_energy": "N 74%, Ni 26%", "motion": "stretches Ni–N"}, {"frequency_cm-1": 703, "symmetry": "Ag", "relative_intensity": null, "raman_active": true, "kinetic_energy": "N 87%", "motion": "stretches Ni–N"}, {"frequency_cm-1": 1906, "symmetry": "Bu (⊥ b)", "relative_intensity": 100, "raman_active": false, "kinetic_energy": "N 100%", "motion": "stretches N–N"}, {"frequency_cm-1": 2002, "symmetry": "Ag", "relative_intensity": null, "raman_active": true, "kinetic_energy": "N 100%", "motion": "stretches N–N"}]}, "structure": {"cell": {"a": 11.519, "b": 4.411, "c": 7.71, "beta": 101.69}, "sites": [["Ba", "4i", 0.1726, 0, 0.2976], ["Ni", "4i", 0.4647, 0, 0.3572], ["N", "4i", 0.3549, 0, 0.9935], ["N", "4i", 0.3755, 0, 0.5303], ["N", "4i", 0.4014, 0, 0.1404]], "relaxed_in": "r²SCAN", "starting_structure": "a calculated one from the Alexandria database"}, "ground_state": {"method": "r²SCAN", "program": "dft", "energy_above_hull_meV_per_atom": 55, "magnetic_order": "none"}, "notes_on_the_results": {"notes": ["The Born charges, as means over directions and each element's atoms, are 2.73 for Ba, −0.74 for Ni and −0.66 for N. A line's dipole needn't follow from the mean Born charges, since their principal values run from 2.15 to 3.21 for Ba, from −1.88 to 0.25 for Ni and from −6.22 to 6.76 for N.", "The remaining notes are on the crystal's structure and ground state.", "At its size, the gap in r²SCAN is typically 20 to 40% too narrow, by our tests, and can be under half the real one."]}, "run_times": {"this_property": ["r²SCAN DFPT Γ-point phonons, permittivity and Born charges with their ground state (10 atoms, 200 k-points, further k-points of its own for the field's response): 57 s on 16 vCPUs (Intel Xeon)."]}}